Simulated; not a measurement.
{"formula": "Mg2CoNb2O8", "space_group": "C2/c", "property": "electronic permittivity and Born charges", "method": {"name": "HSE06 perturbation theory, with the ions held, on the structure from r²SCAN+U (U = 2.3 eV on Co), in its magnetic order", "program": "dft", "known_error": "In our tests of HSE06 on 15 magnetic insulators, beside four in which it gave no value or didn't finish, the electronic permittivity was typically 6% from the measured one, and no crystal's mean error was much over 10%, except in two compounds of Eu, whose values were 20 and 51% too high."}, "notes": ["The indices and the reflectance, at normal incidence, hold well below the gap and above the vibrations, and the polarisability is by Clausius and Mossotti's relation. A single permittivity is a mean over directions, and the single index and the reflectance follow from the mean electronic permittivity. The principal indices are listed lowest first, and the birefringence is their spread.", "Tensors have x along a and y in the plane of a and b, and a Born tensor is that of the atom at its site's listed position, with a row for each direction of the field. An element's sites are numbered in the structure's order.", "The structure's stability wasn't tested in HSE06.", "The remaining notes are on the crystal's structure and ground state.", "In our tests on oxides, the gap in r²SCAN with a U missed measured ones by 0.5 eV on average, and was about as often too wide as too narrow.", "r²SCAN+U can choose the wrong magnetic order, or give one to a crystal that really has none."], "caution": "The crystal's structure or ground state is in some doubt; see the notes after the results.", "values": {"electronic_permittivity": 4.14, "refractive_index": 2.03, "principal_refractive_indices": [2.007, 2.01, 2.086], "birefringence": 0.079, "reflectance_below_the_gap": 0.116, "electronic_polarisability_Å3_per_formula_unit": 17.6, "electronic_permittivity_tensor": [[4.07, 0, -0.1], [0, 4.04, 0], [-0.1, 0, 4.31]], "born_charges_e": [{"site": "Mg", "mean": 2.29, "tensor": [[2.69, -0.03, 0], [-0.17, 2.08, 0.15], [-0.06, -0.41, 2.09]]}, {"site": "Co", "mean": 2.59, "tensor": [[2.79, 0, -0.05], [0, 2.62, 0], [-0.02, 0, 2.37]]}, {"site": "Nb", "mean": 5.65, "tensor": [[5.06, -0.03, -0.27], [-0.32, 5.44, -0.26], [-0.37, 0.16, 6.46]]}, {"site": "O1", "mean": -2.24, "tensor": [[-2.25, -1.23, 0.83], [-1.26, -2.59, 0.72], [0.86, 0.62, -1.87]]}, {"site": "O2", "mean": -2.44, "tensor": [[-1.61, -0.51, -0.5], [-0.4, -2.29, 0.95], [-0.59, 0.92, -3.43]]}, {"site": "O3", "mean": -2.31, "tensor": [[-2.54, 0.21, -0.57], [0.19, -1.81, -0.44], [-0.46, -0.47, -2.56]]}, {"site": "O4", "mean": -2.25, "tensor": [[-2.73, 0.89, 0.54], [1.0, -2.15, -0.47], [0.62, -0.32, -1.88]]}]}, "structure": {"cell": {"a": 18.871, "b": 5.949, "c": 5.132, "beta": 90.56}, "sites": [["Mg", "8f", 0.2292, 0.1405, 0.253], ["Co", "4e", 0, 0.1486, 0.25], ["Nb", "8f", 0.1151, 0.3306, 0.7557], ["O", "8f", 0.0584, 0.1243, 0.9127], ["O", "8f", 0.0703, 0.3898, 0.4186], ["O", "8f", 0.1873, 0.3959, 0.042], ["O", "8f", 0.1904, 0.1453, 0.6146]], "relaxed_in": "r²SCAN+U (U = 2.3 eV on Co)", "starting_structure": "a calculated one from the Materials Project"}, "ground_state": {"method": "r²SCAN+U", "program": "dft", "energy_above_hull_meV_per_atom": 15, "magnetic_order": "ferromagnetic", "kind_of_order_is_decided_in_this_method": false}, "notes_on_the_results": {"notes": ["The remaining notes are on the crystal's structure and ground state.", "The magnetic order is undecided, since the lowest states are too close to rank with confidence.", "The gap depends on the order: in r²SCAN+U and on the same k-points, another state, with opposed spins and no net moment, has a gap that is 0.09 eV wider."]}, "run_times": {"this_property": ["HSE06 single point (26 atoms, 15 k-points, spin-polarised): 4.5 min on 16 vCPUs (AMD EPYC).", "HSE06 DFPT permittivity and Born charges with their ground state (26 atoms, 15 k-points, spin-polarised): 13 min on 32 vCPUs (Intel Xeon).", "Together these used 8.0 vCPU-hours."]}}